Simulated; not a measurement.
{"material": "Dy on ZnO(000-1)", "family": "contacts to zinc oxide and gallium oxide", "design": {"semiconductor": "ZnO", "face": "(000-1)", "contact": "Dy"}, "method": "Our DFT code. The contact is strained by up to 7% to fit the semiconductor's face, in up to eight orientations. For each, the learned potential PET-MAD searches where the two crystals end and how their outer atoms lie. Cells are ranked by its interface energy plus its energy for straining 1 nm of the contact. The lowest four, of those within 0.4 J/m² of the lowest, are relaxed in r²SCAN with PAW at 480 eV. Each alternates semiconductor and contact, with no vacuum and two interfaces, which are searched separately. Unless the face is polar, its barrier is the mean of the two. The electrostatic potential in the semiconductor's middle places the bulk's HSE06 band edges against r²SCAN's Fermi level, and the result is the mean over the cells. A cell's k-mesh is shifted to leave out the zone's centre and its other high-symmetry points, so that r²SCAN's narrow gap holds the Fermi level back less. VASP supplied the edges' small steps from the k-mesh to the true extrema, and the valence edge's rise by spin–orbit coupling.", "check_against_measurements": {"summary": "This method failed its comparison with measurements on such contacts. Against published electron barriers of 28 contacts on ZnO and β-Ga₂O₃, it was 0.57 eV off (root mean square), and 0.28 eV too low on average. The difference between two contacts was 0.75 eV off, which is worse than the 0.25 eV of predicting none, as it makes barriers vary with the metal far more than measured ones do. Compounds and interface energies are unchecked. That comparison came before the search was made to favour stoichiometric faces, and a rerun of most of its cases was still worse than predicting none. The calculated gaps of ZnO and β-Ga₂O₃ are only 2.50 and 4.19 eV, against a measured 3.35 (as quoted in Allen's thesis, University of Canterbury, 2008) and 4.88 (as quoted by Mock et al., Physical Review B 96, 245205, 2017), so hole barriers are probably too low. So these values are this method's, and aren't known to be a real contact's.", "properties": {}}, "known_limit": "Where our DFT code holds a lanthanide's 4f shell in the core, it uses pslibrary's PAW files with an added f projector. That projector was set by agreement with VASP, so a repeat in VASP isn't wholly independent.", "no_result": "1 of its 1 cells gave no result, as their electrons didn't reach self-consistency, their distances or energies were impossible, or their runs were lost.", "run_times": ["structure search with the learned potential PET-MAD (90 atoms): 468 s on 16 vCPUs (AMD EPYC).", "r²SCAN relaxation in our DFT code (90 atoms): 45 s on 16 vCPUs (AMD EPYC).", "r²SCAN single point in our DFT code (90 atoms): 540 s on 16 vCPUs (AMD EPYC)."]}